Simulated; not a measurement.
{"formula": "La3PSe2", "space_group": "Immm", "property": "optical response and colour of a metal", "method": {"name": "r²SCAN+rVV10", "program": "dft", "known_error": "In our tests on 21 metals, its reflectance near 633 nm missed the measured one by 4 percentage points in the median, but by 19 to 28 in copper, TiN and AuAl₂, and in an earlier test by 38 in VN."}, "notes": ["The spectrum is that of independent particles, without local fields or spin–orbit coupling. The free electrons' damping isn't calculated, but taken as 0.1 eV. The transitions between bands are smeared by 0.1 eV, and their lifetimes, which would smooth peaks and dips, are left out.", "A reflectance is a flat surface's at normal incidence, and the colour is that of its mirror reflection in daylight. They and ε are means over polarisations. The film is free-standing and has that mean ε, and the sunlight is AM1.5G. The sphere is far smaller than the wavelength, and a value for a range is a mean over photon energy. The dip is the lowest clear local minimum from 390 to 750 nm, and its place is only rough.", "r²SCAN+rVV10 misplaces the f levels of La, so the transitions from or to them are unreliable.", "The lowest plasmon is taken as the first energy at which ε₁ rises through zero with an ε₂ under 2, or under 5 if that zero is sharp. The strongest peak of energy loss can lie far higher."], "values": {"unscreened_plasma_energy_of_free_electrons_eV": 4.48, "least_unscreened_plasma_energy_over_polarisations_eV": 3.97, "polarisation_of_plasmon_and_onset": "along b", "lowest_plasmon_eV": 1.72, "interband_onset_eV": null, "width_of_clear_window_above_plasmon_eV": 0.07, "reflectance_percent": {"450 nm": 23, "550 nm": 16, "633 nm": 8, "650 nm": 7}, "permittivity_at_633_nm": {"ε1": 2.2, "ε2": 1.5}, "dip_in_reflectance": {"wavelength_nm": 660, "reflectance_percent": 7}, "interband_ε2": {"0.5 eV": 18, "0.75 eV": 4.8, "1 eV": 1.7, "1.25 eV": 0.99, "1.5 eV": 0.77, "2 eV": 1.2, "3 eV": 4.0, "5 eV": 7.0}, "colour_CIELAB": {"L*": 46, "a*": -9, "b*": -15, "C*": 18}, "sunlight_absorbed_by_an_opaque_piece_percent": 54, "daylight_through_a_10_nm_film_percent": 78, "width_of_hyperbolic_range_eV": 0.0, "absorption_of_a_small_sphere_in_water_um2_per_um3": {"400 to 700 nm": 11, "700 to 1350 nm": 29}, "mean_interband_ε2_from_800_to_2500_nm": 4.1}, "structure": {"cell": {"a": 4.274, "b": 6.059, "c": 12.949}, "sites": [["La", "2a", 0, 0, 0], ["La", "4i", 0, 0, 0.3435], ["P", "2d", 0.5, 0, 0.5], ["Se", "4j", 0.5, 0, 0.1691]], "relaxed_in": "r²SCAN+rVV10", "starting_structure": "a calculated one from the Alexandria database"}, "ground_state": {"method": "r²SCAN+rVV10", "program": "dft", "energy_above_hull_meV_per_atom": 2, "magnetic_order": "none"}, "notes_on_the_results": {"notes": ["The free electrons' plasma energy is 4.48 eV (4.5 along a, 4.9 along b and 4.0 along c). The plasmon is given for light polarised along b, where the crystal conducts best. With the transitions between bands, the lowest plasmon lies at 1.72 eV, where that polarisation's ε₁ rises through zero and ε₂, with the free electrons' part, is 1.3. By axis, the lowest plasmons are: 1.70 eV along a, 1.72 eV along b and 1.71 eV along c.", "Up to 8 eV, the mean ε₂ of the transitions between bands has local peaks of 4.3 at 2.8 eV and 8.7 at 6.6 eV. For light polarised along b, the ε₂ of the transitions between bands is already over 1 at 0.3 eV, the lowest energy that is looked at, so no onset is given. But it falls under 1 higher up. Counting only energies below 5 eV, it stays there longest from 0.57 eV, and that stretch ends at 1.79 eV. It stays under 1 from the plasmon up to 1.79 eV, which is a clear window of 0.07 eV, less than the transitions are smeared by.", "Between 0.5 and 5 eV, a small sphere of it in water absorbs with its most prominent peak at 1.47 eV, where its cross-section for each volume is 112 μm² per μm³ and ε is −3.4 + 1.3i. The sphere's plasmon needs ε₁ near −3.5 and a small ε₂.", "From 6.61 eV to 6.78 eV, ε₁ is negative for one polarisation and positive for another, and that is the widest of several such stretches. But to count as hyperbolic it has to be larger in size than ε₂ in both, and no such range is 0.05 eV wide. Within that stretch it comes nearest at 6.68 eV, where ε is −0.30 + 8.0i along a, 0.76 + 9.0i along b and −0.70 + 8.0i along c."]}, "run_times": {"this_property": ["r²SCAN+rVV10 single point with independent-particle optics (6 atoms, 360 k-points, 83 empty bands, k·p interpolation between the k-points): 37 min on 4 vCPUs (AMD EPYC)."]}}